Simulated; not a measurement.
{"formula": "ScNiRuSn", "space_group": "F-43m", "property": "orbital make-up of the electronic states", "method": {"name": "r²SCAN, with Löwdin's projections of the states", "program": "our DFT code", "known_error": "In our tests on 61 crystals, our DFT code and VASP agreed within 0.05 eV on a centre and 1 point on a share nine times in ten, but another choice of orbitals often changes a share by 10 to 60% of itself, and typically moves a centre by 0.1 eV, or by 0.3 for an early metal's d and 0.7 for a metal's p."}, "notes": ["Our DFT code projects the states on free atoms' orbitals, made orthogonal by Löwdin's method, and our own script averages over energy, so counts and shares are approximate.", "A shell's centre is the mean energy of the middle 80% of its filled states, over all its element's atoms, and its marks are the means around their 10% and 90% points. Its count includes its share of the bonds, so a formally empty shell has one too.", "Energies are from the Fermi level, and states are counted down to −12 eV, or −17 for Sc 3d, Sn 5s and Sn 5p. A shell may have gaps between its marks, so its centre is a mean and needn't be a level. Weight in a distant band can pull a mark far out, and the centre too.", "Densities of states are of both spins, and are converged to about 5%, except beside narrow peaks and in dips. Those at the Fermi level are averaged over about 0.1 eV, so beside a steep edge they take in its tail.", "The rest of the states lies in shells that aren't named, such as most elements' outer s, or in no orbital, as between the atoms. Most metals' empty p shells aren't projected on, so their neighbours' counts and shares take in part of that weight.", "The d shell of Sc is wide enough to take in part of the neighbours' states, so its weight in the filled states and at the Fermi level can be too high.", "These states are calculated without spin–orbit coupling, which would split Sn 5p.", "The remaining notes are on the crystal's structure and ground state.", "r²SCAN can give a metal moments that are too large, or that the real one lacks, and can choose the wrong order."], "values": {"filled_shells": {"Sc 3d": {"electrons_per_atom": 1.9, "centre_eV": -2.51, "lower_mark_eV": -5.8, "upper_mark_eV": -0.6}, "Ni 3d": {"electrons_per_atom": 8.9, "centre_eV": -2.43, "lower_mark_eV": -3.6, "upper_mark_eV": -1.5}, "Ru 4d": {"electrons_per_atom": 7.6, "centre_eV": -2.29, "lower_mark_eV": -4.4, "upper_mark_eV": -1.1}, "Sn 5s": {"electrons_per_atom": 1.3, "centre_eV": -8.72, "lower_mark_eV": -9.7, "upper_mark_eV": -4.9}, "Sn 5p": {"electrons_per_atom": 3.0, "centre_eV": -3.95, "lower_mark_eV": -5.7, "upper_mark_eV": -1.2}}, "states_at_the_fermi_level_per_eV_per_atom": 0.38, "mean_states_per_eV_per_atom_in_ranges_from_the_fermi_level": {"−1.5 to 0 eV": 0.62, "−0.3 to 0 eV": 0.33, "0 to 0.3 eV": 0.63, "0 to 1.5 eV": 0.53}, "shares_at_the_fermi_level_percent": {"Ru 4d": 33, "Sc 3d": 20, "Ni 3d": 20, "Sn 5p": 17, "Sn 5s": 2, "the rest": 8}, "states_at_the_fermi_level_per_eV_per_atom_of_its_element": {"Sc 3d": 0.31, "Ni 3d": 0.3, "Ru 4d": 0.5, "Sn 5s": 0.023, "Sn 5p": 0.26}}, "structure": {"cell": {"a": 6.323}, "sites": [["Sc", "4a", 0, 0, 0], ["Ni", "4c", 0.25, 0.25, 0.25], ["Ru", "4d", 0.75, 0.75, 0.75], ["Sn", "4b", 0.5, 0.5, 0.5]], "relaxed_in": "r²SCAN", "starting_structure": "a calculated one from the Open Quantum Materials Database"}, "ground_state": {"method": "r²SCAN", "program": "our DFT code", "energy_above_hull_meV_per_atom": 47, "magnetic_order": "ferromagnetic"}, "notes_on_the_results": {"notes": ["Within 1.5 eV of the Fermi level the density of states, per eV and atom and averaged over about 0.1 eV, is highest (1.79) at the lower end of that range. Within 1.5 eV of the Fermi level it is lowest (0.13) at the upper end of that range."]}, "run_times": {"this_property": ["Our DFT code, r²SCAN single point with density of states (4 atoms, 10×10×10 k-mesh, 18×18×18 k-mesh for the density of states, spin-polarised): 53 s on 4 vCPUs (AMD EPYC)."]}}